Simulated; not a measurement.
{"formula": "Si2ON2", "space_group": "Cmc2_1", "property": "Seebeck coefficient against doping and temperature", "of": {"carriers": "holes"}, "method": {"name": "Boltzmann equation at a constant relaxation time, on HSE06's bands with spin–orbit coupling, as our own script fitted them to its levels and r²SCAN's", "program": "The DFT code and BoltzTraP2 26.3.1", "known_error": "In our only tests with gaps over 1 eV in r²SCAN, on three oxides and TiCoSb, whose gaps reach 2.2 eV, it fell short of all 14 measured coefficients, typically by a third."}, "notes": ["BoltzTraP2 interpolated the bands from 139 k-points that symmetry leaves distinct, and misses further points near the edges by about 1 meV.", "Each mass is that of one parabolic band with as many holes and the same conductivity or Seebeck coefficient.", "The values without an axis are for grains of all orientations side by side.", "While one sign of carrier conducts, the coefficient depends on how the relaxation time changes with energy, and not on its length. The second set of values has scattering in proportion to the density of states, which in doped crystals missed measurements by more, nearly always falling short, and sometimes had the wrong sign.", "Doping only moves the Fermi level in the static crystal's bands, which is crude at 10²¹ per cm³. Phonon drag and polarons are left out, and whether the crystal can be so doped or so heated isn't calculated.", "The remaining notes are on the crystal's structure and ground state.", "The gap in r²SCAN is typically 20 to 30% too narrow, by our tests."], "caution": "Some of these results are doubtful; see the notes after them.", "values": {"net_doping_per_cm3": [1e+18, 1e+19, 1e+20, 1e+21], "seebeck_coefficient_microvolt_per_K": {"300 K": [624, 426, 237, 92], "600 K": [730, 532, 337, 160], "900 K": [789, 590, 393, 206]}, "seebeck_coefficient_with_scattering_by_density_of_states_microvolt_per_K": {"300 K": [555, 358, 174, 54], "600 K": [662, 464, 270, 108], "900 K": [724, 526, 330, 151]}, "seebeck_coefficient_by_axis_microvolt_per_K": {"a": {"300 K": [632, 435, 244, 89], "600 K": [726, 527, 331, 147], "900 K": [773, 574, 377, 185]}, "b": {"300 K": [623, 425, 236, 91], "600 K": [731, 533, 337, 163], "900 K": [793, 595, 398, 212]}, "c": {"300 K": [611, 414, 226, 102], "600 K": [738, 540, 346, 178], "900 K": [805, 606, 410, 223]}}, "conductivity_over_relaxation_time_1e18_per_ohm_m_s": {"300 K": [0.01, 0.1, 1.0, 9.1], "600 K": [0.0094, 0.094, 0.93, 8.9], "900 K": [0.0088, 0.088, 0.88, 8.5]}, "conductivity_over_relaxation_time_by_axis_1e18_per_ohm_m_s": {"a": {"300 K": [0.011, 0.11, 1.1, 10], "600 K": [0.01, 0.1, 1.0, 9.3], "900 K": [0.0089, 0.089, 0.89, 8.3]}, "b": {"300 K": [0.014, 0.14, 1.4, 12], "600 K": [0.013, 0.13, 1.2, 12], "900 K": [0.012, 0.12, 1.2, 12]}, "c": {"300 K": [0.0064, 0.064, 0.6, 5.1], "600 K": [0.0056, 0.056, 0.56, 5.5], "900 K": [0.0056, 0.056, 0.56, 5.6]}}, "fermi_level_below_the_valence_band_top_eV": {"300 K": [-0.12, -0.06, 0.01, 0.12], "600 K": [-0.3, -0.18, -0.06, 0.09], "900 K": [-0.51, -0.33, -0.15, 0.06]}, "conductivity_mass_in_electron_masses": {"300 K": [2.7, 2.7, 2.8, 3.1], "600 K": [3.0, 3.0, 3.0, 3.2], "900 K": [3.2, 3.2, 3.2, 3.3]}, "seebeck_mass_in_electron_masses": {"300 K": [2.7, 2.8, 2.8, 3.3], "600 K": [3.1, 3.1, 3.2, 3.4], "900 K": [3.3, 3.3, 3.3, 3.4]}, "highest_power_factor_over_relaxation_time_1e10_W_per_m_K2_s": {"300 K": 7.9, "600 K": 23, "900 K": 36}, "doping_at_that_power_factor_per_cm3": {"300 K": 7e+20, "600 K": 1e+21, "900 K": 1e+21}, "seebeck_coefficient_at_that_power_factor_microvolt_per_K": {"300 K": 107, "600 K": 160, "900 K": 206}, "gap_of_these_bands_eV": 6.61}, "structure": {"cell": {"a": 8.885, "b": 5.502, "c": 4.856}, "sites": [["Si", "8b", 0.1768, 0.1506, 0], ["O", "4a", 0, 0.2108, 0.0513], ["N", "8b", 0.2183, 0.1241, 0.6552]], "relaxed_in": "r²SCAN", "starting_structure": "a measured one from the Crystallography Open Database"}, "ground_state": {"method": "r²SCAN", "program": "dft", "energy_above_hull_meV_per_atom": 0, "magnetic_order": "none"}, "notes_on_the_results": {"notes": ["The bands are r²SCAN's, corrected by a fit to HSE06's own levels at 66 k-points. Near the edges the fit misses a point that is left out of it by about 1 meV, on average.", "The bands have a gap of 6.61 eV, against a gap of 5.61 eV in r²SCAN with spin–orbit coupling.", "Within 0.3 eV of their top, the valence bands have maxima at Γ (one valley) and at the zone-boundary point k = (0, 0, 0.5) (one valley, with one spin, 0.25 eV lower). Here k is in the reciprocal axes of the conventional cell. Valleys with a barrier of under 15 meV between them count as one. Where the coupling parts the spins, a valley that is named for a point may lie beside it.", "The highest power factor is sought among the dopings of 10¹⁷ to 10²¹ per cm³ that give the coefficient the carriers' own sign, and leave the Fermi level within 0.5 eV of the gap. At 600 and 900 K it is still rising at one of those limits."]}, "run_times": {"this_property": ["r²SCAN+SOC single point with band energies, 4 runs (10 atoms, 72 k-points): from 7 s (bands at 18 k-points) to 29 s (bands at 66 k-points) on 16 vCPUs, summing to 68 s.", "r²SCAN+SOC single point with band energies (10 atoms, 72 k-points, bands at 4 k-points): 38 s on 4 vCPUs (Intel Xeon).", "Gaussian-process model of a hybrid's correction to the bands, 3 runs: 2 s each on 4 vCPUs (AMD EPYC), summing to 6 s.", "HSE06+SOC single point with band energies, 2 runs (10 atoms, 60 k-points, light settings): 4.8 min (bands at 20 k-points) and 4.8 min (bands at 28 k-points) on 16 vCPUs (AMD EPYC).", "BoltzTraP2, band interpolation and Boltzmann transport (10 atoms, 10 bands, 139 irreducible k-points): 8 s on 4 vCPUs (AMD EPYC).", "BoltzTraP2, band interpolation and search for valleys (10 atoms, 10 bands, 139 irreducible k-points): 4 s on 4 vCPUs (AMD EPYC).", "Together these used 2.9 vCPU-hours."]}}